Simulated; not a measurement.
{"formula": "Rb5CoO2Se", "space_group": "P4/mmm", "property": "orbital make-up of the electronic states", "method": {"name": "r²SCAN+rVV10, with Löwdin's projections of the states", "program": "our DFT code", "known_error": "In our tests on 61 crystals, our DFT code and VASP agreed within 0.05 eV on a centre and 1 point on a share nine times in ten, but another choice of orbitals often changes a share by 10 to 60% of itself, and typically moves a centre by 0.1 eV, or by 0.3 for an early metal's d and 0.7 for a metal's p."}, "notes": ["Our DFT code projects the states on free atoms' orbitals, made orthogonal by Löwdin's method, and our own script averages over energy, so counts and shares are approximate.", "A shell's centre is the mean energy of the middle 80% of its filled states, over all its element's atoms, and its marks are the means around their 10% and 90% points. Its count includes its share of the bonds, so a formally empty shell has one too.", "What a shell has below the lowest energy that is counted, as in the 2s bands of N, O and F, is left out, so its count can be short.", "Energies are from the valence-band top, and states are counted down to −12 eV, or −17 for Rb 4p. A shell may have gaps between its marks, so its centre is a mean and needn't be a level. Weight in a distant band can pull a mark far out, and the centre too.", "The shares of the highest filled and the lowest empty state are means over any states that are degenerate with them. Those within 0.3 eV can differ, since a flatter band nearby can outweigh that state.", "These states are calculated without spin–orbit coupling, which would split Rb 4p and Se 4p.", "The remaining notes are on the crystal's structure and ground state.", "Without a U, the gap in r²SCAN+rVV10 of a compound with moments on an open d shell can be several times too narrow.", "r²SCAN+rVV10 can choose the wrong magnetic order, or give one to a crystal that really has none."], "caution": "Some of these results are doubtful; see the notes after them.", "values": {"filled_shells": {"Rb 4p": {"electrons_per_atom": 6.0, "centre_eV": -12.45, "lower_mark_eV": -13.1, "upper_mark_eV": -12.1}, "Co 3d": {"electrons_per_atom": 7.5, "centre_eV": -1.8, "lower_mark_eV": -5.0, "upper_mark_eV": -0.1}, "O 2p": {"electrons_per_atom": 5.2, "centre_eV": -3.51, "lower_mark_eV": -5.2, "upper_mark_eV": -1.9}, "Se 4p": {"electrons_per_atom": 5.3, "centre_eV": -2.23, "lower_mark_eV": -2.4, "upper_mark_eV": -2.1}}, "shares_within_0.3_eV_of_the_valence_band_top_percent": {"Co 3d": 93, "the rest": 6}, "shares_within_0.3_eV_of_the_conduction_band_bottom_percent": {"Co 3d": 6, "O 2p": 5, "Se 4p": 2, "the rest": 87}, "shares_of_the_highest_filled_state_percent": {"Co 3d": 95, "the rest": 5}, "shares_of_the_lowest_empty_state_percent": {"O 2p": 6, "the rest": 94}}, "structure": {"cell": {"a": 5.531, "c": 8.994}, "sites": [["Rb", "1a", 0, 0, 0], ["Rb", "4i", 0, 0.5, 0.2645], ["Co", "1b", 0, 0, 0.5], ["O", "2g", 0, 0, 0.3072], ["Se", "1c", 0.5, 0.5, 0]], "relaxed_in": "r²SCAN+rVV10", "starting_structure": "a calculated one from the Alexandria database"}, "ground_state": {"method": "r²SCAN+rVV10", "program": "our DFT code", "energy_above_hull_meV_per_atom": 0, "magnetic_order": "antiferromagnetic"}, "notes_on_the_results": {"notes": ["The highest energy at which Rb 4p holds most of the states is −11.99 eV, with no empty range between that and the next filled states.", "The rest of the states lies in shells that aren't named, such as most elements' outer s, or in no orbital, as between the atoms. At the conduction-band bottom it is so large that the named shells are a poor description. Most metals' empty p shells aren't projected on, so their neighbours' counts and shares take in part of that weight."]}, "run_times": {"this_property": ["Our DFT code, r²SCAN+rVV10 single point with density of states (18 atoms, 4×4×4 k-mesh, 8×8×8 k-mesh for the density of states, spin-polarised): 87 s on 16 vCPUs (Intel Xeon)."]}}